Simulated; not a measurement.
{"property": "adsorption energy", "adsorbate": "Ru(chd)(CO)3", "adsorbate_name": "tricarbonyl(1,3-cyclohexadiene)ruthenium", "adsorbate_formula": "C9H8O3Ru", "surface": "dried amorphous SiO₂, with strained, exposed Si and 1.4 free OH per nm²", "series": ["Adsorption of compounds of Ru on dried amorphous SiO₂, with strained, exposed Si and 1.4 free OH per nm², changing the ligands", "Adsorption of Ru(chd)(CO)3 on amorphous SiO₂, changing how the surface is ended"], "definition": "The energy of the slab with one adsorbate, less those of the relaxed clean slab and the free adsorbate, so that a negative one means binding. It has no zero-point, thermal or spin–orbit term.", "method": "Plane-wave PAW DFT, with a dipole correction and Gaussian smearing of 0.01 eV, extrapolated to none. r²SCAN+rVV10 relaxed the slabs at a cutoff of 570 eV with the Γ point. rev-vdW-DF2, RPBE-D3, HSE06-D3 and ωB97M-V are self-consistent single points on those structures, at 510 eV (570 for ωB97M-V). D3 is the dftd3 library's, with zero damping for RPBE and Becke–Johnson damping for HSE06. The free adsorbate is in a box, at Γ, relaxed from a conformer that the learned potential OrbMol chose. The DFT code's cutoffs are the middle of a smooth edge, and its single points have its search for lower electronic states. The slab's runs have no spin, and that with the adsorbate was tested for a magnetic state.", "slab": "The slab was cut from a glass that the learned potential PET-MAD-S 1.6 quenched from the melt, and that r²SCAN+rVV10 relaxed to zero stress. Its lower part is held, and the cut bonds there are capped with H or OH. That potential chose which silanols to condense, and annealed the top, and r²SCAN+rVV10 then chose among several forms. Its cell has 58 O, 29 Si and 8 H, and one adsorbate on one side, which is 0.69 per nm².", "search": "The learned potential PET-MAD with D3 and another learned potential proposed poses from 240 starts and 48 further moves. DFT took a few steps in 14 trials, and went on to relax 5. The search was for the whole molecule, and didn't look for its reactions, whose products may lie much lower. A further search with PET-MAD, from 80 more starts, let the molecule's ligands slip on its metal, and DFT's trials include its best whole poses. Starts were put in contact, so a barrier may lie between the gas and a structure here.", "known_errors": "Against 14 measured energies of small molecules on hydroxylated silica, r²SCAN+rVV10 failed our check. It missed them by 0.51 eV on average (95% of their mean), mostly binding too strongly, and changes between like cases by 0.30 eV (326%). The other methods' errors in the energies were 83% in rev-vdW-DF2, 78% in RPBE-D3, 101% in HSE06-D3 and 93% in ωB97M-V. All but one of those cases set a powder against the best site of a small patch of glass, which has deep hollows and strained Si. They leave out additions across a Si–O bond, by a rule made after the first results. On quartz, the one crystal, r²SCAN+rVV10's error was 5%. None of those adsorbates had Ru. In 76 adsorptions of molecules on silicon and, less often, its oxide and nitride, mostly weak ones, the mean differences from our values corrected to CCSD(T) were 8% (0.05 eV) for r²SCAN+rVV10, 10% for rev-vdW-DF2, 12% for ωB97M-V, 15% for RPBE-D3 and 17% for HSE06-D3. In 70 random cases, two searches that were at least as thorough as this one differed by over 0.05 eV in five (by up to 1.2 eV, or about 50%), and in a sixth only one of them found a minimum with the molecule whole. So a lower structure is missed in a few per cent or more. In 25 cases, 1.3 to 2 times the area moved the energy by 0.02 eV on average (1%), and 0.19 at most. In 27 cases on nine crystalline faces, a slab half as thick again moved it by 0.01 eV on average (1%) and 0.08 at most, but on rutile TiO₂(110) the thickness moved it by up to 0.3 eV (12%). ", "notes": ["This is one patch of 1.5 nm² of one glass, whose sites differ from each other and from other patches'. It has strained small rings, and hollows about 5 Å deep. Its two silanols are a vicinal pair, with no hydrogen bond. One top Si is strongly flattened, and may be unusually reactive.", "The energies here count from a higher, metastable form."], "adsorption_energy_eV": {"r²SCAN+rVV10": -0.77, "rev-vdW-DF2": -0.68, "RPBE-D3": -0.76, "HSE06-D3": -0.87, "ωB97M-V": -0.79}, "agreement": "The 5 functionals agree on the sign. They span 0.19 eV, or 25% of r²SCAN+rVV10's value.", "log10_of_the_desorption_rate_per_s": {"about": "Only an estimate, which takes the binding energy for the barrier. Its prefactor of 1e16 per second is assumed, and could be off by two or three powers of ten. Each 0.1 eV of error in the energy is about another, and r²SCAN+rVV10 mostly binds too strongly, so the true rate is probably higher, and may lie outside the range. A reaction may come first.", "150 °C": {"r²SCAN+rVV10": 7, "range_over_the_functionals": [6, 8]}, "300 °C": {"r²SCAN+rVV10": 9, "range_over_the_functionals": [8, 10]}}, "in_r²SCAN+rVV10": {"geometry": {"about": "A bond here is a distance within 0.4 Å of the sum of two covalent radii, or 0.3 Å with H.", "binding": "No atom of it is within bonding distance of the surface. It accepts 2 hydrogen bonds.", "hydrogen_bonds_ang": [{"surface O–H···O": 2.13}, {"surface O–H···O": 2.14}], "height_of_its_lowest_O_over_the_outermost_O_ang": -0.24, "its_most_changed_bonds_free_and_adsorbed_ang": {"Ru–C": [[2.224, 2.237], [2.223, 2.235], [1.907, 1.896], [1.914, 1.904]]}, "largest_move_in_the_slab_but_for_H_ang": {"O": 0.14}, "shortest_distance_to_its_periodic_images_ang": 6.83}, "parts_of_the_energy_eV": {"straining_the_slab": 0.07, "straining_the_adsorbate": 0.02, "joining_the_two_in_those_shapes": -0.86}, "rVV10's_term_within_the_whole_eV": -0.51, "bader_charges_e": {"net_on_the_adsorbate's_atoms": 0.01, "at_its_closest_bonds_before_and_after": {"surface H (which had bonds to 1 O)": [0.61, 0.62], "adsorbate O (which had bonds to 1 C)": [-1.19, -1.21]}}, "dipole_of_the_free_adsorbate_debye": 3.11, "shift_of_the_vacuum_level_on_adsorption_eV": -0.09, "other_relaxed_structures": [{"binding": "No atom of it is within bonding distance of the surface. It accepts 1 hydrogen bond.", "energy_from_the_same_zero_eV": -0.73}, {"binding": "No atom of it is within bonding distance of the surface, and it has no ordinary hydrogen bond.", "energy_from_the_same_zero_eV": -0.71}, {"binding": "1 of its O is bonded to 1 Si of the surface; 1 of its C is bonded to 1 O of the surface. It has gone into one of the slab's bonds. Within the slab 1 Si–O bond opened and 1 Si–O bond formed.", "energy_from_the_same_zero_eV": -0.38}], "structure": {"about": "In Å, from the slab's nearest atom, with z along the outward normal.", "cell_ang": [[12.048, 0.0, 0.0], [-0.184, 12.041, 0.0], [0.0, 0.0, 31.0]], "adsorbate": ["Ru 3.05 -2.08 0.45", "C 0.77 -4.14 0.89", "C 0.38 -3.44 -0.41", "C 1.58 -2.80 -1.07", "C 2.80 -3.54 -1.16", "C 3.17 -4.22 0.02", "C 2.27 -4.06 1.12", "H 0.48 -5.20 0.87", "H 0.25 -3.70 1.74", "H -0.06 -4.16 -1.12", "H -0.39 -2.68 -0.24", "H 1.36 -2.11 -1.88", "H 3.46 -3.48 -2.01", "H 4.12 -4.72 0.11", "H 2.61 -4.44 2.08", "C 1.77 -1.03 1.39", "O 0.93 -0.42 1.88", "C 3.83 -0.72 -0.63", "O 4.29 0.11 -1.29", "C 4.53 -2.05 1.68", "O 5.40 -2.06 2.42"], "nearest_atoms_of_the_slab": ["H 0.00 0.00 0.00", "H 6.13 1.19 -1.13", "O 4.82 -6.22 -1.86", "O 1.56 -0.72 -4.03", "O 6.04 -3.78 -1.72", "O -0.18 -0.14 -0.93", "O 2.79 -5.75 -3.47", "O 1.88 -3.41 -4.49", "O -1.82 -6.05 -2.57", "O -2.06 -3.75 -3.38", "O 7.07 1.39 -1.15", "Si 1.15 -2.02 -4.95", "Si 6.05 -5.28 -2.44", "Si -2.93 -4.82 -2.48", "O 0.27 -5.46 -4.22", "O -3.45 -3.60 -1.46", "Si 1.80 -5.05 -4.56", "O -0.46 -2.19 -4.83", "Si 3.57 -6.95 -2.70", "O 7.61 -1.17 -1.45", "Si 0.98 0.82 -3.94", "O 1.71 1.96 -3.01", "Si -0.75 -6.62 -3.71", "O 5.76 -5.46 -4.07", "O -0.54 0.77 -3.36", "Si 8.02 0.37 -1.96", "Si -0.90 1.04 -1.78"]}}, "orbital_levels_from_the_vacuum_eV": {"about": "A thin slab's edges differ from a thick crystal's, and may be those of either face. An empty level within 1.2 eV of the vacuum is left out.", "r²SCAN+rVV10": {"clean_slab_over_the_whole_zone": {"highest_filled": -8.0, "lowest_empty": -2.19}, "free_adsorbate": {"highest_filled": -5.76, "lowest_empty": -1.55}, "with_the_adsorbate_on_the_mesh": {"highest_filled": -5.94, "lowest_empty": -2.18, "shares_of_those_on_the_adsorbate": [0.98, 0.24]}}, "HSE06": {"clean_slab_over_the_whole_zone": {"highest_filled": -8.93, "lowest_empty": -2.01}, "free_adsorbate": {"highest_filled": -6.18}, "with_the_adsorbate_on_the_mesh": {"highest_filled": -6.32, "lowest_empty": -1.92, "shares_of_those_on_the_adsorbate": [0.99, 0.17]}}}, "runs_below": "They are those on the slab with its adsorbate, and any that ran out of memory. The references' had like inputs, and are left out with their warnings. The first steps were stopped after six on purpose, which the DFT code can call a failure.", "run_times": ["relaxations with a learned potential, and not DFT (116 atoms): 50 s on one shared H100.", "search for poses with the learned potential PET-MAD-S 1.6.0 and D3, 2 runs (116 atoms): 1,451 to 1,846 s each on 16 vCPUs (AMD EPYC).", "r²SCAN+rVV10 first steps from several poses in the DFT code, 4 runs (116 atoms): 187 to 516 s each on 8 vCPUs (AMD EPYC, Intel Xeon).", "r²SCAN+rVV10 relaxation, 6 runs (116 atoms): 118 to 456 s each on 8 vCPUs (AMD EPYC, Intel Xeon).", "r²SCAN+rVV10 single point, 4 runs (116 atoms): 226 to 616 s each on 8 vCPUs (AMD EPYC, Intel Xeon).", "rev-vdW-DF2 and RPBE single points (116 atoms): 118 s on 8 vCPUs (Intel Xeon).", "HSE06 single point (116 atoms): 263 s on 8 vCPUs (AMD EPYC).", "run in the DFT code that needed more memory: 665 s on 8 vCPUs (Intel Xeon).", "ωB97M-V single point (116 atoms): 619 s on 16 vCPUs (AMD EPYC)."]}